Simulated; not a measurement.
{"formula": "TiRh4Zn2Ge", "space_group": "P4/mmm", "property": "electric field gradients and quadrupole couplings", "method": {"name": "r²SCAN", "program": "dft", "known_error": "In our tests on 74 crystals, 83 quadrupole couplings of various elements lay typically 10% from the measured ones, and within 25% four times in five, though small ones can be far off."}, "notes": ["The gradients are for atoms at rest. Vzz is the tensor's principal value of largest size. A coupling is the size of eQVzz/h, for the isotope's tabulated quadrupole moment Q (Stone, IAEA, INDC(NDS)-0833, 2021). A site's number counts its element's sites in the structure's order."], "caution": "Some of these results are doubtful; see the notes after them.", "values": {"sites": {"Ti": {"Vzz_1e21_V_per_m2": 0.42, "asymmetry": 0.0, "isotope": "49Ti", "quadrupole_coupling_size_MHz": 2.48, "highest_NQR_line_MHz": 0.532}, "Rh": {"Vzz_1e21_V_per_m2": 1.77, "asymmetry": 0.94}, "Zn1": {"Vzz_1e21_V_per_m2": -2.63, "asymmetry": 0.0, "Vzz_axis": "along c", "isotope": "67Zn", "quadrupole_coupling_size_MHz": 7.77, "highest_NQR_line_MHz": 2.33}, "Zn2": {"Vzz_1e21_V_per_m2": 2.92, "asymmetry": 0.0, "Vzz_axis": "along c", "isotope": "67Zn", "quadrupole_coupling_size_MHz": 8.62, "highest_NQR_line_MHz": 2.59}, "Ge": {"Vzz_1e21_V_per_m2": -0.55, "asymmetry": 0.0, "isotope": "73Ge", "quadrupole_coupling_size_MHz": 2.6, "highest_NQR_line_MHz": 0.433}}}, "structure": {"cell": {"a": 4.215, "c": 6.121}, "sites": [["Ti", "1a", 0, 0, 0], ["Rh", "4i", 0, 0.5, 0.2572], ["Zn", "1b", 0, 0, 0.5], ["Zn", "1c", 0.5, 0.5, 0], ["Ge", "1d", 0.5, 0.5, 0.5]], "relaxed_in": "r²SCAN", "starting_structure": "a calculated one from the Open Quantum Materials Database"}, "ground_state": {"method": "r²SCAN", "program": "dft", "energy_above_hull_meV_per_atom": 0, "magnetic_order": "none"}, "notes_on_the_results": {"notes": ["At Ti, Rh and Ge, a coarser mesh of k-points may change the gradient by up to a quarter, or by 0.04 × 10²¹ V/m² where it is small.", "Where the asymmetry is near 1, Vzz's sign and axis say little."]}, "run_times": {"this_property": ["r²SCAN single point with electric field gradients (8 atoms, 3,528 k-points): 19 s on 16 vCPUs (AMD EPYC).", "r²SCAN single point with electric field gradients (8 atoms, 1,694 k-points): 26 s on 4 vCPUs (AMD EPYC).", "Together these used 6.8 vCPU-minutes."]}}